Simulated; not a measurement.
{"fragment": "MoO(CH3)", "formula": "MoCH3O", "face": "Mo(110)", "about": "Part of a network of reactions for the thermal atomic layer deposition of Mo on itself. The slab was cut from the crystal at rev-vdW-DF2's lattice (a = 3.149 Å), and is 6.7 Å thick, with its lowest 50% of atoms held. In rev-vdW-DF2's tests of this slab with Cl, CO and an adatom, a finer k-mesh than the energies' moved an energy of adsorption by up to 0.03 eV (1.5%), a wider cell (where the site was the same) by 0.02 eV (0.8%), and more held layers by 0.02 eV (0.9%), where the percentages are of those energies' mean size. ", "method": "Plane-wave PAW DFT. rev-vdW-DF2 made the structures and vibrations, from starts that learned potentials proposed, and r²SCAN+rVV10, optB88-vdW and RPBE are single points on those structures. optB88-vdW is close kin to rev-vdW-DF2, so their agreement shows little, and RPBE has no dispersion, so it binds large fragments too weakly. A star marks what is adsorbed. Each fragment is alone in its cell on a clean face, where a film that grows is crowded and rough. Energies are electronic, with no zero-point energy unless they say so. The slab is Mo64, with its lowest 32 atoms held, in a cell of 1.12 nm² by 22.5 Å, with a dipole correction. Its k-mesh is 2×2 shifted for structures and 3×3 for energies, which are extrapolated from a Gaussian smearing of 0.2 eV. Each energy had a search for lower electronic states. rev-vdW-DF2's also tested for a magnet, and the other methods have spin only where it found one. Free molecules and solids were relaxed in rev-vdW-DF2 too, in cells and meshes of their own, and each method has one cutoff for them and the slab. Atoms count as bonded within 1.22 times the sum of their covalent radii plus 0.1 Å, and hollows of different stacking aren't told apart. Wavenumbers are with the slab held still, so by the reduced mass the stretch of a bond to one of its atoms is too low, by up to about half where that atom is much the lighter.", "search": "The learned potential PET-MAD relaxed 112 starts, which were made by docking it at random sites. It then tried 64 changes to the lowest. Another learned potential relaxed 144 more starts. DFT relaxed 5 of the proposed structures.", "known_errors": ["Against 9 binding energies of H, O and small molecules on Ru, Rh and Ir, derived from measurements, the mean absolute error was 0.33 eV (29% of the mean size) in rev-vdW-DF2, 0.49 (43%) in r²SCAN+rVV10, 0.33 (29%) in optB88-vdW and 0.29 (25%) in RPBE. In rev-vdW-DF2, all of them were too strong. RPBE's error is mostly that of NH₃ and two alkanes, which it binds too weakly or not at all. In rev-vdW-DF2, 7 differences between them of over 0.2 eV (0.61 on average) were 25% off, and 100% had the right sign. So rev-vdW-DF2 missed our pass mark (0.2 eV and 25%, with differences under 50% off and 85% right in sign). Trends between faces are barely tested. No measured case had a halogen, a precursor or a large ligand, or was on Mo or a compound.", "In all 26 whole reactions that were checked against tabulated enthalpies (of metal halides, carbonyls and RuO₄), all four methods put the way from the gaseous precursor to the film too far uphill, by a mean 1.6 to 1.9 eV a molecule (47% to 57% of the mean size). Their spread doesn't show this error, and how it's shared among the steps is unknown.", "A random 75 early fragments were searched again, about three times as hard and from another seed. In rev-vdW-DF2 that found a state over 0.1 eV lower (3% of a mean formation energy) in 6 of them, by at most 0.8 eV. The larger ones among them had had about 50 to 65 starts on PET-MAD, where later ones have 112."], "first_starts_that_became_something_else_on_PET-MAD": {"Mo(CH3)* + O*": 4, "MoO* + CH3*": 4, "Mo* + CH3* + O*": 2}, "formation_energy_eV": {"reaction": "Mo(solid) + CH4(g) + H2O(g) → MoO(CH3)* + 1.5 H2(g)", "rev-vdW-DF2": -0.52, "r²SCAN+rVV10": -0.62, "optB88-vdW": -0.66, "RPBE": 0.28, "range": "0.94 eV, 181% of their mean size (0.14 eV without RPBE)", "signs": "differ, but only by RPBE's"}, "in_rev-vdW-DF2": {"bonded": "Mo to 4 Mo; C to 1 Mo; H to 1 Mo; O to 3 Mo", "bonds_to_the_slab_Å": {"Mo1–Mo(s)": [2.41, 2.47, 2.71, 3.05], "C2–Mo(s)": [2.48], "H3–Mo(s)": [2.11], "O6–Mo(s)": [2.1, 2.12, 2.2]}, "own_bonds_Å": {"Mo1–C2": 2.16, "C2–H3": 1.15, "C2–H4": 1.1, "C2–H5": 1.11, "Mo1–O6": 2.16}, "bader_charge_e": -1.09, "bader_charges_e": {"Mo1": 0.53, "C2": -0.48, "H3": -0.04, "H4": 0.02, "H5": 0.01, "O6": -1.13}, "work_function_eV": {"clean": 4.84, "with_it": 4.37}, "d_band_centre_of_the_bonded_atoms_when_clean_eV": -0.21, "largest_move_of_a_slab_atom_Å": 0.19, "wavenumbers_cm-1": "108 112 143 222 259 317 336 354 451 461 516 564 1226 1253 1375 2405 2901 2972", "poses_and_their_eV_above_it_on_the_structures_mesh": [["Mo to 4 Mo; C to 1 Mo; H to 1 Mo; O to 3 Mo", 0.0], ["Mo to 4 Mo; C to 2 Mo; H to 1 Mo; O to 3 Mo", 0.16], ["Mo to 4 Mo; C to 3 Mo; H to 1 Mo; O to 3 Mo", 0.18], ["Mo to 4 Mo; C to 1 Mo; O to 2 Mo", 0.22]], "structure_Å": "Mo1 0.00 0.00 1.86; C2 -1.43 1.42 2.65; H3 -2.21 2.05 2.10; H4 -0.89 2.19 3.23; H5 -2.05 0.81 3.33; O6 0.57 -2.03 1.38; Mo(s) -0.83 -1.26 -0.02; Mo(s) -1.66 1.34 0.19; Mo(s) 2.09 -1.36 0.10; Mo(s) 1.09 1.28 0.05; Mo(s) 0.24 -3.79 0.11"}, "run_times": ["a search for a fragment's poses with the learned potential PET-MAD (70 atoms): 408 s on 16 vCPUs (Intel Xeon).", "relaxations with a learned potential, and not DFT (70 atoms): 18 s on one shared H100.", "rev-vdW-DF2 relaxation of a slab, 6 runs (64 to 70 atoms): 29 to 368 s each on 16 vCPUs (AMD EPYC, Intel Xeon).", "rev-vdW-DF2 single point on a slab, with a search for lower electronic states, 3 runs (64 to 70 atoms): 19 to 676 s each on 16 vCPUs (AMD EPYC, Intel Xeon).", "r²SCAN+rVV10 single point on a slab, with a search for lower electronic states, 2 runs (64 to 70 atoms): 123 to 495 s each on 16 vCPUs (AMD EPYC, Intel Xeon).", "optB88-vdW single point on a slab, with a search for lower electronic states, 2 runs (64 to 70 atoms): 37 to 50 s each on 16 vCPUs (AMD EPYC).", "RPBE single point on a slab, with a search for lower electronic states, 2 runs (64 to 70 atoms): 32 to 86 s each on 16 vCPUs (AMD EPYC, Intel Xeon).", "rev-vdW-DF2 force constants of an adsorbate by finite differences in the DFT code (70 atoms): 1,122 s on 16 vCPUs (Intel Xeon)."]}